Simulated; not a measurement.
{"formula": "Ti4Cu3Au", "space_group": "P4mm", "property": "plasma frequency and Fermi velocity", "method": {"name": "r²SCAN", "program": "The DFT code and BoltzTraP2 26.3.1", "known_error": "In our tests on 28 metals, its plasma frequencies missed the measured ones by 13% in the median and were mostly too high, most of all in the magnets Fe and FeSn, at 1.7 and 2.6 times the measured."}, "notes": ["BoltzTraP2 interpolated the bands from 432 irreducible k-points. The sums over the Fermi surface are at 300 K, without spin–orbit coupling. The plasma frequency is Drude's, unscreened. All electrons are taken to have one mean free path λ, which isn't calculated. Correlations that make electrons heavier are left out."], "values": {"plasma_frequency_eV": 3.51, "rms_fermi_velocity_1e5_m_per_s": 3.52, "resistivity_times_mean_free_path_1e-16_ohm_m2": 15.3, "lowest_plasma_frequency_eV": 2.93, "highest_plasma_frequency_eV": 3.76, "resistivity_times_mean_free_path_along_best_axis_1e-16_ohm_m2": 13.5, "resistivity_times_mean_free_path_along_worst_axis_1e-16_ohm_m2": 20.6}, "structure": {"cell": {"a": 4.467, "c": 5.949}, "sites": [["Ti", "1a", 0, 0, 0], ["Ti", "1b", 0.5, 0.5, 0.0029], ["Ti", "2c", 0.5, 0, 0.7188], ["Cu", "1a", 0, 0, 0.4665], ["Cu", "2c", 0.5, 0, 0.2336], ["Au", "1b", 0.5, 0.5, 0.4711]], "relaxed_in": "r²SCAN", "starting_structure": "a calculated one from the Open Quantum Materials Database"}, "ground_state": {"method": "r²SCAN", "program": "dft", "energy_above_hull_meV_per_atom": 26, "magnetic_order": "none"}, "notes_on_the_results": {"notes": ["The plasma frequency is 3.76 eV in the ab plane and 2.93 along c, with a root mean square of 3.51. On their own k-mesh, these sums have 0.56 states per eV and atom at the Fermi level.", "The resistivity times λ is 13.5 × 10⁻¹⁶ Ω m² in the ab plane and 20.6 along c, with a harmonic mean of 15.3."]}, "run_times": {"this_property": ["r²SCAN single point with band energies, 2 runs (8 atoms, 392 k-points): 23 s (bands at 75 k-points) and 32 s (bands at 168 k-points) on 4 vCPUs (AMD EPYC).", "r²SCAN single point with band energies, 3 runs (8 atoms, 392 k-points): from 14 s to 19 s (both of those: bands at 320 k-points) on 16 vCPUs (AMD EPYC), summing to 48 s.", "BoltzTraP2, band interpolation and Boltzmann transport, 3 runs (8 atoms, 4 bands): from 2 s (75 irreducible k-points) to 4 s (432 irreducible k-points) on 4 vCPUs (AMD EPYC), summing to 9 s.", "Together these used 17 vCPU-minutes."]}}